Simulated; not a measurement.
{"step": "(CH3)3CNH2* → CH3C(CH2)(CH3)NH2* + H*", "covered_by": "(Cp)*, 3 in the cell, or 1.9 a nm²", "abbreviations": {"Cp": "cyclopentadienyl, C5H5"}, "face": "Ir(111)", "about": "Part of a network of reactions for the thermal atomic layer deposition of Ir on itself. The slab was cut from the crystal at rev-vdW-DF2's lattice (a = 3.859 Å), and is 11.1 Å thick, with its lowest 67% of atoms held. In rev-vdW-DF2's tests of this slab with Cl, CO and an adatom, a finer k-mesh than the energies' moved an energy of adsorption by up to 0.02 eV (1.0%), a wider cell (where the site was the same) by 0.05 eV (2.3%), and more held layers by 0.06 eV (2.9%), where the percentages are of those energies' mean size.", "method": "Plane-wave PAW DFT in our DFT code. rev-vdW-DF2 made the structures and vibrations, from starts that learned potentials proposed, and r²SCAN+rVV10, optB88-vdW and RPBE are single points on those structures. optB88-vdW is close kin to rev-vdW-DF2, so their agreement shows little. RPBE has no dispersion, so it binds large fragments too weakly, to the slab and to each other. A star marks what is adsorbed. Energies are electronic, with no zero-point energy unless they say so. PET-MAD ran with D3 dispersion. The slab is Ir150, with its lowest 100 atoms held, in a cell of 1.61 nm² by 30 Å, with a dipole correction. Its k-mesh is 2×2 shifted for structures and 3×3 shifted for energies, which are extrapolated from a Gaussian smearing of 0.2 eV. Each energy had a search for lower electronic states. rev-vdW-DF2's also tested for a magnet, and the other methods have spin only where it found one. In a bond or a structure the slab's atoms are marked (s) and the layer's (l), and z is from the slab's highest atom under the layer alone. Atoms count as bonded within 1.22 times the sum of their covalent radii plus 0.1 Å, and hollows of different stacking aren't told apart. Wavenumbers are with the slab held still, so by the reduced mass the stretch of a bond to one of its atoms is too low, by up to about half where that atom is much the lighter. The layer is held still too, so the stretch of a heavy atom's bond to one of its light atoms can be several times too low. The layer's copies are spectators, and whatever the equation names is added to them. Every structure has that same count, which stay whole on the slab but are arranged anew, and its energy is taken against the layer alone, as its own search arranged it, which needn't be the lowest way. What is added can squeeze the spectators into the rest of a small cell, which can cost more than on a wide face at this coverage. Only a metal atom that is added, bare or in a complex, may bond to spectators, and not if one of its ligands is their like. Any other bond to one counts as another species, and so as another step. Whether such a layer would form, or last at a process's temperature, isn't tested here. Each reactant and product is at its lowest found, in a cell of its own with the whole layer.", "the_layer_alone_in_rev-vdW-DF2": {"copies_by_their_bonds": {"C to 1 Ir (×5)": 3}}, "search": "The learned potential PET-MAD began 18 scans and 40 guesses with the bonds half made, tried tops in 112 further arrangements of the spectators, and refined the lowest. DFT tried 3 of its lowest paths, and a lower one may exist. Moves between sites, of the spectators too, are taken to be faster than the step.", "known_errors": ["Against 15 barriers of small molecules on Ru, Rh, Ir and NiAl, derived from measurements (three are those of functionals that match molecular beams, one of them RPBE), the mean absolute error was 0.41 eV (46% of the mean size) in rev-vdW-DF2, 0.50 (55%) in r²SCAN+rVV10, 0.35 (39%) in optB88-vdW and 0.16 (18%) in RPBE. On average rev-vdW-DF2 put the 7 from the gas 0.56 eV (77%) too low, the 5 splittings on the surface 0.29 eV (31%) too low and the 3 recombinations 0.28 eV (22%) too high. In rev-vdW-DF2, 29 differences between them of over 0.2 eV (0.87 on average) were 58% off, and 86% had the right sign. So rev-vdW-DF2 missed our pass mark (0.2 eV and 25%, with differences under 50% off and 85% right in sign). RPBE met it. Trends between faces are barely tested. No measured case had a halogen, a precursor or a large ligand, or was on Mo or a silicide.", "That check is of clean faces. Among spectators only two values were checked, water's binding among O on Ru and CO's barrier to burning among O on Rh (with 0.44 of a layer, against the measured 0.5), and the mean absolute error was 0.18 eV (20% of the mean size) in rev-vdW-DF2, 0.33 (37%) in r²SCAN+rVV10, 0.18 (21%) in optB88-vdW and 0.27 (30%) in RPBE. These are too few for a pass.", "A lower arrangement may exist. A fragment that is no step's reactant has seldom had such a start.", "Of 161 random states and tops on covered faces, a search twice as long from another seed found one lower by over 0.1 eV for 29 (18%), by 1.12 eV at most, and only a higher one for 25. It found one for 1 of the 2 that had none.", "In 14 random cases with no spin in the narrower cells, VASP's r²SCAN+rVV10 gave the saddles' heights over their two ends within 0.008 eV of this program's on average (1.0% of their mean size), and 0.04 eV at worst."], "outcome": "The top is a saddle that was converged on DFT's forces, with a negative curvature along its mode. DFT relaxations from its two sides gave the structures before and after it. Those could stop at 0.05 eV/Å, so either may be a shelf and no true minimum.", "top_above_the_reactants_eV": {"covered": {"rev-vdW-DF2": 0.87, "r²SCAN+rVV10": 0.8, "optB88-vdW": 0.99, "RPBE": 1.21, "range": "0.41 eV, 42% of their mean size (0.19 eV without RPBE)"}, "clean": {"rev-vdW-DF2": 0.63, "r²SCAN+rVV10": 0.56, "optB88-vdW": 0.75, "RPBE": 0.9}}, "top_above_the_free_molecule_eV": {"covered": {"rev-vdW-DF2": -0.46, "r²SCAN+rVV10": -0.76, "optB88-vdW": -0.42, "RPBE": 1.23, "range": "1.99 eV, 277% of their mean size (0.34 eV without RPBE)", "signs": "differ, but only by RPBE's"}, "clean": {"rev-vdW-DF2": -0.94, "r²SCAN+rVV10": -1.27, "optB88-vdW": -0.87, "RPBE": 0.47}}, "rise_of_the_top_from_the_clean_face_eV": {"rev-vdW-DF2": 0.48, "r²SCAN+rVV10": 0.52, "optB88-vdW": 0.44, "RPBE": 0.76, "range": "0.32 eV, 58% of their mean size (0.08 eV without RPBE)", "signs": "agree"}, "rates": {"about": "By transition-state theory, at kT/h over the highest in free energy of the top and the two sides, with no tunnelling, diffusion or count of equivalent paths. Where two fragments meet, a constant is per site, and is to be multiplied by both coverages. The adsorbate's atoms vibrate harmonically on a rigid slab, with imaginary modes and those under 50 cm⁻¹ raised to that, which understates the entropy of what is loosely bound. They leave out the layer's own vibrations and the entropy of its arrangements. The products apart have no energy here, so no rise to them is counted.", "°C": [200, 300, 400], "forward": {"rev-vdW-DF2_zero_point_change_to_the_top_eV": -0.13, "rev-vdW-DF2_prefactor_over_the_top_at_300_°C_per_s": "1.1e+12", "log10_rate_constant_per_s": {"rev-vdW-DF2": [4.2, 5.6, 6.6], "r²SCAN+rVV10": [4.9, 6.2, 7.1], "optB88-vdW": [2.8, 4.5, 5.6], "RPBE": [0.5, 2.6, 4.0], "range": [4.4, 3.6, 3.1], "range_without_RPBE": [2.1, 1.7, 1.5]}}, "from_the_gas": {"about": "Of an ideal gas that is trapped at every collision, and then either leaves or takes this step, on 15 sites a nm². It assumes a free way to where the path begins, which may be a ready hole in the layer, so the real chance may be orders of magnitude lower.", "collisions_per_site_and_s_at_10_Pa": [9400.0, 8600.0, 7900.0], "log10_chance_per_collision_if_the_way_in_is_free": {"rev-vdW-DF2": [-0.3, -0.9, -1.5], "r²SCAN+rVV10": [0.0, 0.0, -0.1], "optB88-vdW": [-0.5, -1.2, -1.7], "RPBE": [-18.0, -15.7, -14.1], "range": [18.0, 15.7, 14.0], "range_without_RPBE": [0.5, 1.2, 1.6]}}}, "in_rev-vdW-DF2": {"apart": {"(CH3)3CNH2*": "N to 1 Ir", "H*": "H to 1 Ir"}, "along_the_path": {"before": {"eV_against_the_top_on_the_structures_mesh": -0.85, "parting_C1–H2_Å": 1.1, "bonded": "N to 1 Ir"}, "top": {"eV_against_the_top_on_the_structures_mesh": 0.0, "parting_C1–H2_Å": 1.48, "bonded": "C to 1 Ir; H to 1 Ir; N to 1 Ir"}, "after": {"eV_against_the_top_on_the_structures_mesh": -0.63, "parting_C1–H2_Å": 2.5, "bonded": "C to 1 Ir; H to 3 Ir; N to 1 Ir"}}, "at_the_top": {"bonds_to_the_slab_Å": {"C1–Ir(s)": [2.29], "H2–Ir(s)": [1.64], "N14–Ir(s)": [2.16]}, "own_bonds_Å": {"C1–C5": 1.53, "C5–C6": 1.54, "C5–C10": 1.53, "C5–N14": 1.5}, "bader_charge_e": 0.14, "bader_charges_e": {"C1": -0.12, "C5": 0.32, "C6": 0.01, "C10": -0.0, "N14": -0.93}, "work_function_eV": {"the_layer_alone": 4.04, "with_it": 3.51}, "wavenumbers_cm-1": "838i 75 98 117 145 220 236 247 288 355 376 413 425 533 590 641 747 781 891 902 930 979 1033 1058 1089 1124 1186 1216 1296 1344 1363 1387 1413 1424 1442 1447 1551 2024 2841 2921 2931 2958 2964 2995 2999 3011 3266 3349", "to_the_nearest_spectators_Å": ["H3–H(l) 2.08", "H11–H(l) 2.50", "H4–H(l) 3.10"], "structure_Å": "C1 0.00 0.00 2.23; H2 1.19 -0.24 1.38; H3 0.63 0.63 2.88; H4 -0.96 0.53 2.12; C5 -0.22 -1.36 2.91; C6 -0.97 -1.12 4.24; H7 -1.18 -2.07 4.74; H8 -1.92 -0.59 4.06; H9 -0.36 -0.50 4.91; C10 1.09 -2.10 3.19; H11 1.75 -1.48 3.82; H12 0.90 -3.05 3.72; H13 1.61 -2.34 2.25; N14 -1.09 -2.22 2.05; H15 -2.08 -1.93 2.15; H16 -1.04 -3.20 2.35; Ir(s) 0.41 0.09 -0.02; Ir(s) -0.94 -2.28 -0.11; H(l) 2.57 1.21 2.40; H(l) 3.77 -1.04 2.41; H(l) -2.55 3.17 2.48"}}, "notes": ["Some of the clean face's values are from a cell of another width."], "doubts": ["The barrier to getting through the layer from the gas has no estimate here, and may be what limits this step."], "run_times": ["a search for a fragment's layers with the learned potential PET-MAD (230 atoms): 4,885 s on 16 vCPUs (AMD EPYC).", "anneals by molecular dynamics, and relaxations with a learned potential, and not DFT (180 atoms): 146 s on one shared H100.", "relaxations with a learned potential, and not DFT (180 atoms): 1 s on one shared H100.", "rev-vdW-DF2 relaxation of a slab in our DFT code, 4 runs (180 atoms): 257 to 403 s each on 16 vCPUs (AMD EPYC, Intel Xeon).", "a run of our DFT code that needed more memory, 2 runs (180 to 196 atoms): 266 to 338 s each on 16 vCPUs (AMD EPYC).", "rev-vdW-DF2 single point on a slab in our DFT code, with a search for lower electronic states, 2 runs (180 to 196 atoms): 784 to 884 s each on 32 vCPUs (AMD EPYC).", "a search for a fragment's poses with the learned potential PET-MAD (166 atoms): 1,036 s on 16 vCPUs (AMD EPYC).", "a search for a step's saddles with the learned potential PET-MAD, 2 runs (166 to 196 atoms): 1,853 to 1,967 s each on 16 vCPUs (AMD EPYC, Intel Xeon).", "a search for a fragment's poses among spectators with the learned potential PET-MAD (196 atoms): 657 s on 16 vCPUs (AMD EPYC).", "rev-vdW-DF2 search for a saddle and its ends in our DFT code, with the learned potential PET-MAD choosing the steps (196 atoms): 2,456 s on 16 vCPUs (AMD EPYC).", "r²SCAN+rVV10 single point on a slab in our DFT code, with a search for lower electronic states, 2 runs (180 to 196 atoms): 746 to 1,591 s each on 16 vCPUs (AMD EPYC, Intel Xeon).", "optB88-vdW single point on a slab in our DFT code, with a search for lower electronic states, 2 runs (180 to 196 atoms): 331 to 452 s each on 16 vCPUs (AMD EPYC, Intel Xeon).", "RPBE single point on a slab in our DFT code, with a search for lower electronic states, 2 runs (180 to 196 atoms): 235 to 421 s each on 16 vCPUs (AMD EPYC, Intel Xeon).", "rev-vdW-DF2 single point on a slab in our DFT code, with a search for lower electronic states (180 atoms): 118 s on 16 vCPUs (AMD EPYC).", "rev-vdW-DF2 force constants of an adsorbate by finite differences in our DFT code, 3 runs (196 atoms): 2,264 to 4,162 s each on 16 vCPUs (Intel Xeon)."]}